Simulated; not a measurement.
{"material": "amorphous SiO₂/largely crystalline HfO₂ with an oxide layer of 75% Dy and 25% Gd", "family": "dipole layers between amorphous silica and largely crystalline hafnia", "design": {"dopant": "Gd", "codopant": "Dy", "share": 75}, "added_cations_1e14_per_cm2": {"Dy": 5.44, "Gd": 1.81}, "method": "Learned potentials made this structure. NEP89 quenched the two films, and PET-MAD relaxed them, and then, with every mass set to 25 u, melted the middle of the stack at 5000 K, held it at 3200 K for 4.5 ps, cooled it to 1400 K in 9 ps and then to 100 K, and relaxed it. r²SCAN in VASP at 420 eV (PAW, Γ point, dipole correction) then relaxed it for up to 12 steps, towards 0.12 eV/Å. Atoms tagged 0 stayed where the potentials put them, and those tagged 2 moved as one body. A threshold shift is the vacuum step of a blank, which is the same stack with a layer of HfO₂, less this stack's. The learned potential is poor for open 4f shells, so it melted Y in place of Dy, and only the DFT relaxation tells the two apart. There Dy is trivalent, with its 4f electrons held in the core, so their levels are left out of the gap. The learned potential is poor for open 4f shells, so it melted Y in place of Gd, and only the DFT relaxation tells the two apart. There Gd is trivalent, with its 4f electrons held in the core, so their levels are left out of the gap. Our DFT code has no PAW file of Eu, Gd or Yb with 4f in the core, so VASP calculated these cells. The undoped ones are our DFT code's.", "check_against_measurements": "This method missed its check: for six elements, differences between mean shifts were 0.32 V off, where 0.25 was allowed and predicting no change gives 0.44. That supports a large change's direction, and not its size. The other quantities are unchecked. Measured with Dy alone, in other stacks: about −0.25 V from a 1 nm cap, of which an unknown share reached the interface (Van Elshocht et al., Journal of Vacuum Science and Technology B 27, 209, 2009). Measured with Gd alone, in other stacks: about −0.35 V from a cap of unknown dose, though +0.11 V without the gate's silicon overlayer (Caraveo-Frescas et al., Applied Physics Letters, 2012).", "limits": "There is no silicon channel, gate metal or fixed charge, and the layer was put at the interface by hand. The potentials have no explicit long-range electrostatics. PET-MAD's energies favour large dipoles more than r²SCAN's do, so it probably exaggerates differences between layers. The slab's free faces can set its gap. The melt's height is fixed by an assumed volume for each oxide, which the added thickness mostly repeats.", "note": "This is one small glass. Its step scatters from glass to glass by 0.6 to 1.2 V, depending on the layer, so only the mean of many is a prediction. A state's shares are of its weight inside VASP's PAW spheres, and another division would give other shares.", "caution": "Some of these results are doubtful; see the notes after them.", "zero_of_the_shifts": "The blank only adds HfO₂ to HfO₂, which should shift nothing, yet its vacuum step lies 0.26 ± 0.05 V from that of the stack with no layer, for an unknown cause. So the zero of these shifts is unsure by about that much, and those from the blank were mostly more negative than the measured ones.", "threshold_shift_of_all_cells_V": {"mean": -0.451, "standard_error": 0.075, "cells": 128, "mean_from_the_stack_with_no_layer": -0.186}, "r2SCAN": {"vacuum_step_hafnia_less_silica_eV": -1.863, "slab_gap_eV": 4.206, "highest_filled_state_shares": {"Si": 0.01, "O": 0.85, "Hf": 0.0, "Dy": 0.13, "Gd": 0.01}, "lowest_empty_state_shares": {"Si": 0.0, "O": 0.17, "Hf": 0.71, "Dy": 0.07, "Gd": 0.06}, "threshold_shift_V": -0.069, "largest_force_left_eV_per_angstrom": 0.199, "dopants": {"Dy": {"effective_coordination_number": 5.09, "oxygen_bond_angstrom": 2.246, "share_of_its_oxygens_on_Si": 0.45, "share_of_its_oxygens_on_Hf": 0.45}, "Gd": {"effective_coordination_number": 5.23, "oxygen_bond_angstrom": 2.259, "share_of_its_oxygens_on_Si": 0.2, "share_of_its_oxygens_on_Hf": 0.6}}, "Si_O_Si_bridges": 43, "oxygens_on_one_Si": 10, "O_O_bonds": 0}, "structure_from_the_learned_potentials": {"cell_angstrom": [10.5, 10.5, 29.0], "elements": "Si O O O O Si Si O O O Si O Si O O Si Si O Si Si O O O O O O O Si O O Si O O O O O O O Si O Si Si O O Si O Si O O O O Si O O O O Si O O O Si O O Si O O Si O O Si Si Si O Hf Hf O O O O O O O O Hf O Hf O O O O O Hf O Hf O Hf O O O O O Hf Hf O O Hf Hf O O O O O Hf Hf O O O O Hf Hf O O O O Hf Hf O O O O Hf Hf O O Hf Hf O Hf Hf O O O Hf O O O Dy Dy Dy Gd O Dy O O Dy O O O O O Dy Gd O O", "tags": "00000101101101110010101010110010110000110110010101101101111000011010010022122212111111222121212112212111221211122211112212211211122222211221221111111111111111111111", "positions_angstrom": [[2.89, 8.423, 5.724], [7.888, 6.806, 6.072], [8.286, 2.009, 7.05], [9.665, 8.575, 5.576], [4.387, 8.602, 5.148], [8.15, 0.981, 13.695], [6.776, 9.222, 8.605], [4.388, 3.852, 9.336], [7.063, 5.45, 10.133], [8.072, 8.752, 7.741], [0.742, 0.409, 13.053], [9.016, 3.505, 9.528], [1.938, 3.24, 6.791], [6.869, 10.321, 9.738], [5.617, 1.842, 16.335], [8.597, 5.048, 9.725], [1.843, 8.073, 8.265], [3.144, 2.26, 6.311], [9.14, 6.975, 11.935], [1.388, 6.0, 6.265], [6.102, 2.096, 10.506], [4.971, 0.527, 5.558], [1.659, 1.738, 13.132], [1.742, 9.541, 5.366], [9.426, 5.661, 11.007], [8.966, 5.626, 8.26], [9.39, 6.83, 13.545], [8.616, 6.869, 15.016], [0.643, 9.047, 7.723], [0.4, 2.81, 6.486], [9.808, 2.147, 9.909], [2.182, 4.626, 6.028], [5.132, 6.596, 11.683], [7.821, 2.472, 14.142], [7.006, 9.18, 5.313], [5.868, 2.868, 6.003], [1.496, 6.551, 7.797], [10.315, 5.756, 5.968], [1.156, 8.62, 11.291], [6.294, 7.899, 9.501], [8.16, 8.385, 6.147], [7.174, 0.924, 10.876], [8.719, 1.228, 10.63], [10.125, 0.452, 6.096], [8.85, 5.644, 6.636], [2.794, 2.979, 10.997], [0.329, 9.528, 6.186], [1.903, 8.32, 9.863], [4.987, 1.571, 8.062], [0.342, 2.578, 11.044], [1.99, 7.888, 12.475], [9.874, 1.693, 7.068], [1.074, 10.201, 11.624], [7.12, 0.508, 12.459], [2.157, 7.042, 5.288], [7.556, 7.384, 11.815], [6.422, 6.835, 10.714], [2.436, 5.437, 10.111], [10.114, 8.102, 11.316], [5.635, 9.435, 7.478], [4.702, 1.822, 6.469], [6.578, 3.609, 8.364], [3.113, 8.473, 7.341], [1.557, 2.969, 12.064], [9.684, 0.792, 13.214], [1.97, 3.516, 8.375], [2.822, 3.972, 9.68], [10.328, 1.296, 8.552], [8.047, 4.34, 6.172], [5.486, 2.721, 9.136], [7.188, 3.207, 6.894], [5.518, 9.542, 5.865], [3.536, 2.12, 22.024], [0.035, 0.649, 23.417], [2.053, 7.547, 18.113], [7.031, 2.119, 22.029], [5.281, 4.607, 23.794], [5.286, 7.048, 23.845], [5.433, 8.736, 20.239], [5.287, 9.856, 23.79], [0.007, 1.291, 17.872], [1.742, 3.558, 16.489], [8.604, 8.673, 20.184], [3.44, 10.251, 19.661], [1.592, 8.986, 16.778], [0.135, 5.095, 19.779], [0.032, 4.647, 21.837], [0.03, 7.37, 22.032], [0.041, 9.898, 21.833], [8.87, 0.817, 20.07], [1.788, 9.853, 23.788], [5.377, 7.516, 18.655], [3.533, 4.648, 21.838], [3.651, 4.9, 19.695], [0.034, 2.122, 22.031], [7.076, 4.892, 19.704], [1.697, 8.8, 19.968], [3.534, 7.368, 22.034], [8.782, 4.607, 23.792], [7.048, 6.376, 18.176], [7.038, 7.366, 22.026], [1.831, 2.43, 18.21], [8.754, 7.535, 18.455], [1.813, 3.545, 19.975], [1.788, 1.795, 23.84], [3.536, 0.649, 23.415], [5.315, 2.184, 18.316], [8.78, 7.051, 23.852], [9.517, 7.661, 16.118], [3.841, 6.295, 17.966], [8.708, 3.501, 20.233], [3.54, 9.893, 21.834], [7.034, 5.9, 23.421], [8.782, 3.237, 22.319], [5.374, 3.48, 20.119], [1.891, 6.459, 16.298], [1.964, 6.067, 19.752], [5.526, 5.042, 15.169], [7.033, 0.651, 23.42], [8.783, 8.487, 22.317], [9.802, 9.275, 18.153], [1.781, 4.603, 23.793], [8.788, 9.86, 23.785], [5.335, 6.032, 20.056], [8.814, 2.274, 18.652], [1.783, 8.484, 22.317], [8.813, 6.035, 19.941], [7.243, 1.036, 18.17], [3.822, 3.686, 18.069], [5.282, 1.8, 23.847], [5.283, 3.239, 22.319], [5.287, 8.485, 22.318], [1.778, 7.045, 23.846], [7.034, 9.896, 21.836], [0.029, 5.899, 23.422], [7.076, 10.154, 19.721], [10.234, 3.879, 18.199], [1.784, 3.237, 22.317], [3.531, 5.898, 23.424], [1.711, 0.872, 19.82], [8.782, 1.8, 23.846], [7.035, 4.644, 21.838], [0.075, 10.224, 19.729], [3.454, 1.175, 18.094], [8.632, 5.291, 15.52], [7.22, 7.628, 15.009], [2.861, 5.927, 12.098], [5.526, 6.961, 13.935], [0.187, 5.128, 16.396], [3.506, 4.945, 16.047], [3.466, 6.355, 14.214], [2.529, 8.291, 14.824], [3.774, 8.813, 18.274], [5.281, 0.722, 19.785], [10.208, 9.864, 16.128], [1.059, 9.942, 14.316], [4.671, 8.847, 14.998], [6.834, 8.93, 17.989], [8.043, 10.497, 15.031], [7.167, 3.579, 18.05], [6.165, 10.09, 16.051], [6.978, 3.64, 15.68], [1.551, 4.348, 12.873], [0.064, 6.557, 18.236]]}, "structure_after_r2SCAN": {"cell_angstrom": [10.5, 10.5, 29.0], "elements": "Si O O O O Si Si O O O Si O Si O O Si Si O Si Si O O O O O O O Si O O Si O O O O O O O Si O Si Si O O Si O Si O O O O Si O O O O Si O O O Si O O Si O O Si O O Si Si Si O Hf Hf O O O O O O O O Hf O Hf O O O O O Hf O Hf O Hf O O O O O Hf Hf O O Hf Hf O O O O O Hf Hf O O O O Hf Hf O O O O Hf Hf O O O O Hf Hf O O Hf Hf O Hf Hf O O O Hf O O O Dy Dy Dy Gd O Dy O O Dy O O O O O Dy Gd O O", "tags": "00000101101101110010101010110010110000110110010101101101111000011010010022122212111111222121212112212111221211122211112212211211122222211221221111111111111111111111", "positions_angstrom": [[2.89, 8.423, 5.724], [7.888, 6.806, 6.072], [8.286, 2.009, 7.05], [9.665, 8.575, 5.576], [4.387, 8.602, 5.148], [8.473, 0.851, 13.531], [6.776, 9.222, 8.605], [4.378, 3.756, 9.408], [7.122, 5.389, 10.146], [8.072, 8.752, 7.741], [1.028, 0.368, 12.94], [9.067, 3.514, 9.545], [1.938, 3.24, 6.791], [6.854, 10.269, 9.784], [5.956, 1.68, 15.94], [8.656, 5.054, 9.714], [1.843, 8.073, 8.265], [3.144, 2.26, 6.311], [9.207, 7.103, 11.788], [1.388, 6.0, 6.265], [6.127, 2.065, 10.519], [4.971, 0.527, 5.558], [1.738, 1.81, 13.095], [1.742, 9.541, 5.366], [9.528, 5.772, 10.903], [8.966, 5.626, 8.26], [9.516, 6.939, 13.363], [8.775, 6.836, 14.826], [0.643, 9.047, 7.723], [0.4, 2.81, 6.486], [9.83, 2.142, 9.902], [2.182, 4.626, 6.028], [5.143, 6.542, 11.514], [8.415, 2.385, 13.943], [7.006, 9.18, 5.313], [5.868, 2.868, 6.003], [1.496, 6.551, 7.797], [10.315, 5.756, 5.968], [1.252, 8.611, 11.234], [6.307, 7.845, 9.402], [8.16, 8.385, 6.147], [7.204, 0.893, 10.876], [8.731, 1.221, 10.584], [10.125, 0.452, 6.096], [8.85, 5.644, 6.636], [2.68, 3.419, 11.14], [0.329, 9.528, 6.186], [1.984, 8.312, 9.833], [4.987, 1.571, 8.062], [0.358, 2.561, 11.056], [1.96, 7.736, 12.403], [9.874, 1.693, 7.068], [1.477, 10.185, 11.542], [7.243, 0.479, 12.458], [2.157, 7.042, 5.288], [7.585, 7.402, 11.702], [6.447, 6.799, 10.603], [2.596, 5.633, 9.915], [10.149, 8.282, 11.198], [5.635, 9.435, 7.478], [4.702, 1.822, 6.469], [6.578, 3.609, 8.364], [3.113, 8.473, 7.341], [1.434, 3.094, 12.147], [9.927, 0.479, 12.936], [1.97, 3.516, 8.375], [2.832, 4.11, 9.617], [10.328, 1.296, 8.552], [8.047, 4.34, 6.172], [5.513, 2.69, 9.143], [7.188, 3.207, 6.894], [5.518, 9.542, 5.865], [3.87, 1.891, 21.562], [0.369, 0.421, 22.955], [2.329, 7.252, 17.751], [7.365, 1.891, 21.567], [5.614, 4.378, 23.332], [5.62, 6.82, 23.383], [5.727, 8.51, 19.797], [5.621, 9.628, 23.328], [0.364, 1.053, 17.49], [2.068, 3.251, 16.075], [8.867, 8.417, 19.776], [3.82, 9.971, 19.205], [1.83, 8.737, 16.508], [0.409, 4.814, 19.281], [0.366, 4.419, 21.375], [0.364, 7.142, 21.57], [0.374, 9.67, 21.371], [9.221, 0.599, 19.642], [2.122, 9.625, 23.326], [5.697, 7.274, 18.235], [3.866, 4.42, 21.376], [3.967, 4.662, 19.273], [0.367, 1.894, 21.569], [7.402, 4.683, 19.281], [2.04, 8.564, 19.564], [3.867, 7.14, 21.572], [9.115, 4.378, 23.33], [7.367, 6.151, 17.773], [7.371, 7.138, 21.564], [2.244, 2.15, 17.783], [9.088, 7.302, 18.056], [2.11, 3.288, 19.508], [2.121, 1.567, 23.378], [3.87, 0.421, 22.953], [5.663, 1.945, 17.91], [9.113, 6.823, 23.39], [9.686, 7.619, 15.905], [4.153, 6.028, 17.568], [9.084, 3.282, 19.784], [3.873, 9.665, 21.372], [7.368, 5.672, 22.959], [9.116, 3.008, 21.857], [5.694, 3.248, 19.69], [2.138, 6.197, 15.947], [2.267, 5.788, 19.334], [5.817, 4.9, 14.735], [7.366, 0.423, 22.958], [9.117, 8.258, 21.855], [10.126, 9.063, 17.864], [2.115, 4.375, 23.331], [9.121, 9.631, 23.323], [5.648, 5.794, 19.625], [9.151, 2.047, 18.224], [2.116, 8.256, 21.854], [9.132, 5.787, 19.515], [7.587, 0.813, 17.754], [4.122, 3.405, 17.679], [5.615, 1.572, 23.385], [5.616, 3.01, 21.857], [5.62, 8.256, 21.856], [2.111, 6.817, 23.384], [7.368, 9.668, 21.374], [0.362, 5.671, 22.96], [7.438, 9.921, 19.288], [10.465, 3.66, 17.662], [2.118, 3.009, 21.855], [3.864, 5.67, 22.962], [2.123, 0.635, 19.379], [9.115, 1.571, 23.384], [7.368, 4.416, 21.376], [0.459, 10.045, 19.338], [3.834, 0.888, 17.634], [8.873, 5.245, 15.224], [7.363, 7.582, 14.869], [2.871, 5.804, 12.006], [5.744, 6.866, 13.657], [0.513, 4.796, 15.784], [3.817, 4.705, 15.673], [3.711, 6.241, 13.954], [2.777, 8.176, 14.592], [4.093, 8.53, 17.828], [5.632, 0.473, 19.338], [10.473, 9.747, 15.882], [1.429, 9.946, 14.195], [4.884, 8.715, 14.664], [7.132, 8.712, 17.6], [8.361, 10.372, 14.844], [7.471, 3.352, 17.682], [6.452, 9.834, 15.714], [7.29, 3.528, 15.358], [1.327, 4.411, 13.075], [0.369, 6.308, 17.82]]}, "notes_on_the_results": {"known_limit": "Where our DFT code holds a lanthanide's 4f shell in the core, it uses pslibrary's PAW files with an added f projector. That projector was set by agreement with VASP, so a repeat in VASP isn't wholly independent. "}, "run_times": ["melt and quench of 2 cells with the learned potential PET-MAD, 64 runs (164 atoms): 3,601 to 6,739 s each on 4 vCPUs (AMD EPYC).", "r²SCAN relaxation in VASP, 128 runs (164 atoms): 1,107 to 6,938 s each on 16 vCPUs (AMD EPYC, Intel Xeon).", "HSE06 single point in VASP, 4 runs (164 atoms): 1,391 to 2,169 s each on 16 vCPUs (AMD EPYC, Intel Xeon)."]}